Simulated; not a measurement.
{"formula": "CsPuSiS4", "space_group": "P-1", "property": "band gap", "method": {"name": "HSE06, without phonons or spin–orbit coupling", "program": "dft", "known_error": "We have no test on such magnets, and in our tests on four magnetic dioxides of actinides HSE06 missed the measured gap by 0.3 eV on average."}, "notes": ["Spin–orbit coupling, which is left out, splits a partly filled f shell, and may change this gap markedly.", "The remaining notes are on the crystal's structure and ground state.", "A partly filled 5f shell has several states in r²SCAN, and a calculation can end in one that is up to 0.1 eV per atom above the lowest, with another gap and another ranking of the magnetic orders. An order of the 5f electrons can distort a crystal far more here than it really does: in our tests it strained a cubic one by 3.5%.", "r²SCAN puts the filled 5f levels of plutonium too high and the empty ones too low, so the real gap may be much wider than r²SCAN's.", "r²SCAN+rVV10 can choose the wrong magnetic order, or give one to a crystal that really has none."], "caution": "The crystal's structure or ground state is in some doubt; see the notes after the results.", "values": {"band_gap_eV": 2.92, "gap_type": "direct", "valence_top_at": "Γ", "conduction_bottom_at": "Γ", "least_direct_gap_eV": 2.92, "band_gap_with_spin_orbit_eV": null}, "structure": {"cell": {"a": 6.428, "b": 6.71, "c": 9.349, "alpha": 89.77, "beta": 70.76, "gamma": 84.72}, "sites": [["Cs", "2i", 0.2249, 0.2501, 0.0631], ["Pu", "2i", 0.2694, 0.2873, 0.5438], ["Si", "2i", 0.2912, 0.7468, 0.329], ["S", "2i", 0.0912, 0.7633, 0.1905], ["S", "2i", 0.0943, 0.7249, 0.5606], ["S", "2i", 0.4752, 0.5115, 0.7187], ["S", "2i", 0.4915, 0.9874, 0.3064]], "relaxed_in": "r²SCAN+rVV10", "starting_structure": "a calculated one from the Alexandria database"}, "ground_state": {"method": "r²SCAN+rVV10", "program": "dft", "energy_above_hull_meV_per_atom": 0, "band_gap_eV": 0.83, "band_gap_with_spin_orbit_eV": 0.64, "magnetic_order": "ferromagnetic", "kind_of_order_is_decided_in_this_method": false}, "notes_on_the_results": {"notes": ["Both edges belong to the majority spin.", "HSE06 with spin–orbit coupling isn't set up here for magnets. The change that the coupling makes in r²SCAN+rVV10 would leave a gap of 2.73 eV, but what it does to this partly filled shell there needn't hold in HSE06.", "The remaining notes are on the crystal's structure and ground state.", "The crystal's relaxation began in space group P2_1/m with 14 atoms in the primitive cell, and didn't keep that symmetry.", "The ground state's moments on plutonium are the spins alone, without the orbital moments that spin–orbit coupling brings. The real moments on plutonium, and their order, may be quite different, or they may vanish.", "The magnetic order is undecided, since an order that lay near or below parallel spins in rougher runs has no final run on this structure."]}, "run_times": {"this_property": ["HSE06 single point with band energies, 2 runs (14 atoms, 24 k-points, bands at 6 k-points, spin-polarised): 6.8 to 10 min each on 16 vCPUs (AMD EPYC).", "PBEsol+U single point, 2 runs (14 atoms, 12 k-points, spin-polarised): 22 to 51 s each on 4 vCPUs (Intel Xeon).", "PBEsol+U search for the lowest filling of the orbitals (14 atoms, 12 k-points, spin-polarised, light settings): 83 s on 4 vCPUs (Intel Xeon).", "Together these used 4.8 vCPU-hours."]}}